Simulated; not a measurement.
{"title": "InCH₃(g) + H* → InH(CH₃)*, at a surface P atom on H-covered InP(001)-2×2", "sort": "insertion in a surface bond", "process": "epitaxy on InP from the vapour, or its doping, pretreatment or contamination", "equation": "InCH₃(g) + H* → InH(CH₃)*", "surface": "H-covered InP(001)-2×2: rows of P dimers. One atom of each dimer bears H. The site is a surface P atom. In the equation, * marks a group on the surface.", "molecules": ["monomethylindium"], "series": [{"series": "insertion in a surface bond, as the reaction changes (crystal: InP; face: (001)-2×2; cover of the other sites: H; at a surface P atom)", "what_changes": "the reaction", "here": "InCH₃(g) + H* → InH(CH₃)*"}, {"series": "insertion in a surface bond, as the crystal changes (reaction: InCH₃(g) + H* → InH(CH₃)*; face: (001)-2×2; cover of the other sites: H; at a surface P atom)", "what_changes": "the crystal", "here": "InP"}], "method": {"slab": "The slab has 7 atomic layers, and was built at the bulk's r²SCAN+rVV10 lattice constants. Its lowest two layers are held, as is the underside's ending of H on three dangling bonds in four. The top's reconstruction and cover were chosen, and weren't tested against others. For this record DFT relaxed all but the 28 held atoms of the slab's 72 (In₂₄P₃₂H₁₆), in a periodic cell of 11.77 by 11.77 Å at 90° (1.39 nm²) that is 27.5 Å high.", "dft": "Plane-wave PAW DFT in our DFT code, with a cutoff of 510 eV (around which the plane waves fade out), a 2×2 mesh of k-points shifted from Γ by 0.5 and 0.5 of a step, Gaussian smearing of 0.02 eV and a dipole correction. Each gas is one molecule in a box, at the same cutoff. Structures were converged on r²SCAN+rVV10's own forces, to 0.03 eV/Å unless a doubt says otherwise, by our optimiser, in which a learned potential only chooses the next point. Each energy is then a single point with a search for lower electronic states, magnetic ones included. The values in HSE06-D3(BJ), rev-vdW-DF2 and RPBE are such single points on r²SCAN+rVV10's structures, and not those methods' own minima or saddles. RPBE has no dispersion term, so can put a state that dispersion binds, as it does a large adsorbed molecule, far too high.", "search": "Paths were searched with the potential PET-MAD (PET-MAD-S 1.6, learned from r²SCAN without spin), with D3(BJ) added. From 1 choice of reacting atoms it relaxed 112 poses with the bonds half made, tried to climb from 16 of them to saddles, and drove the bonds from 10 other starts, and found 11 paths, repeats included. 2 of the lowest paths were then tried in DFT. The record gives one that runs downhill from the gas if there is one, and otherwise the lowest, preferring those without side reactions. Each saddle has a negative curvature in DFT, and was followed down on both sides. A lower path, or another reaction altogether, may exist. Any barrier between the gas and the path's start wasn't searched for in DFT.", "zero_point_terms": "They are harmonic, from the vibrations of 10 atoms at and around the reacting bonds, with all the others held. Each is for r²SCAN+rVV10's own states, and needn't suit a method whose value is between others.", "warnings": "The optimiser's points go through the program's interface for dynamics, which can warn of a trajectory's energy whenever the search jumps to an unrelated structure. A real change of electronic state at a given structure shows against its single point, and is then listed as a doubt."}, "known_errors": ["This sort of step hasn't been checked against measurements. Where 17 of our saddles' energies from the gas were set against experiments, mostly for small molecules on silicon and metals, r²SCAN+rVV10 was off by 0.38 eV on average (70% of their mean size), and too low in 16. On the same structures the error was 0.30 eV (55%) in rev-vdW-DF2, 0.28 eV (51%) in RPBE.", "In 94 random steps of this kind, a second search with two to four times the tries found a path more than 0.1 eV lower, or one with no barrier, in 6, where barriers averaged 1.0 eV. Six slower ones hadn't ended, and neither search can find a mechanism that wasn't among its routes.", "On our structures, mostly of non-metals, VASP's single points repeated 133 of r²SCAN+rVV10's barriers to 0.008 eV on average (1% of their mean size), and 159 reaction energies to 0.012 eV (1%). A finer k-mesh moved such values by under 0.01 eV on average (under 1%), and by 0.17 eV at most.", "Energies are electronic ones, extrapolated to no smearing, with no zero-point, thermal or entropy terms and no spin–orbit coupling. They hold for this slab and coverage, and the slab's size wasn't varied for this case."], "doubts": ["Some of these results are doubtful; see the notes after them."], "reacting_bonds": {"site_and_mechanism": "the In atom enters the P–H bond", "bonds_to_form": ["In73–P4", "In73–H71"], "bonds_to_break": ["P4–H71"]}, "outcome": "One saddle was found on the path.", "values": [{"quantity": "barrier", "definition": "The energy of the saddle less that of the path's start.", "eV": null}, {"quantity": "saddle's energy from the gas", "definition": "The energy of the saddle less that of the reactants apart. It's negative where the saddle lies below the gas's level.", "eV": null}, {"quantity": "reverse barrier", "definition": "The energy of the saddle less that of the path's end.", "eV": {"r²SCAN+rVV10": 1.19, "HSE06-D3(BJ)": 1.25, "rev-vdW-DF2": 1.0, "RPBE": 1.01}, "agreement": "The slab's 3 methods with dispersion span 0.25 eV, or 21% of r²SCAN+rVV10's value.", "zero_point_term_to_add_eV": {"r²SCAN+rVV10": -0.06}}, {"quantity": "adsorption energy", "definition": "The energy of the path's start less that of the reactants apart. It's negative where the gas binds, before it reacts. Only places near the reacting sites were searched.", "eV": {"r²SCAN+rVV10": -0.88, "HSE06-D3(BJ)": -0.95, "rev-vdW-DF2": -0.72, "RPBE": -0.01}, "agreement": "The slab's 3 methods with dispersion agree on the sign, and span 0.23 eV, or 26% of r²SCAN+rVV10's value.", "zero_point_term_to_add_eV": {"r²SCAN+rVV10": 0.03}}, {"quantity": "reaction energy", "definition": "The energy of the path's end less that of the reactants apart. It's negative where the step releases energy. The product is the minimum in which this path ends, and may not be the lowest.", "eV": {"r²SCAN+rVV10": -1.32, "HSE06-D3(BJ)": -1.33, "rev-vdW-DF2": -0.99, "RPBE": -0.38}, "agreement": "The slab's 3 methods with dispersion agree on the sign, and span 0.34 eV, or 26% of r²SCAN+rVV10's value. RPBE, without dispersion, has the same sign as r²SCAN+rVV10.", "zero_point_term_to_add_eV": {"r²SCAN+rVV10": 0.01}}], "rate_constants": {"about": "log₁₀ of rates in s⁻¹ over one saddle at one site, by harmonic transition-state theory. Each takes its method's energies, and r²SCAN+rVV10's quantum vibrations of the atoms that the zero-point terms cover, with those under 50 cm⁻¹ raised to that. The spread is that of the methods with dispersion. It isn't the whole error, since tunnelling, other paths, anharmonic motion and the other atoms' entropy are left out. None is given where a barrier is too low for the theory, or from a molecule that the method binds by under 3kT. They haven't been checked against measurements, and aren't rates of growth or etching.", "tables": [{"of": "Backwards from the path's end over the saddle.", "rates": [{"celsius": 400, "log10_per_second": {"r²SCAN+rVV10": 4.8, "HSE06-D3(BJ)": 4.3, "rev-vdW-DF2": 6.2, "RPBE": 6.1}, "spread_in_decades": 1.9}, {"celsius": 550, "log10_per_second": {"r²SCAN+rVV10": 6.4, "HSE06-D3(BJ)": 6.0, "rev-vdW-DF2": 7.5, "RPBE": 7.4}, "spread_in_decades": 1.5}, {"celsius": 700, "log10_per_second": {"r²SCAN+rVV10": 7.5, "HSE06-D3(BJ)": 7.2, "rev-vdW-DF2": 8.4, "RPBE": 8.4}, "spread_in_decades": 1.2}]}]}, "states": {"about": "All of these are r²SCAN+rVV10's, unless a key names another method. An atom's number is its place in the cell, and a bonded neighbour is any atom within about 1.3 times the sum of the covalent radii, which at a saddle can be a mere contact. Energies count from the surface before the step, with any arriving gas far away. An imaginary wavenumber is from DFT's curvature along a direction that the optimiser's model gave, so its size is a lower limit. Stiff vibrations are the harmonic ones above 1300 cm⁻¹, of the atoms around the reacting bonds alone. Bader's charges are left out where their basins were doubtful, and on a slab with covalent bonds between like atoms, where their signs can mislead. Löwdin's are on another scale, and are too positive by the electrons that their orbitals miss, as their mean shows. A slab's gap and edges are those of the whole thin slab at its k-points, surface states and underside included, so they aren't the material's own. Those points omit Γ, so they can overstate even the slab's gap, and serve only to compare states. Where a molecule has no bound empty level, its LUMO is a state of its box. The dipole is the whole cell's, and is positive where its positive end is on top.", "in_order": [{"state": "the surface before the step", "is": "a minimum", "lengths_Å": {"P4–H71": 1.42}, "stiff_vibrations_per_cm": [2394], "bonded_neighbours_Å": {"P4": "H71 1.42, P5 2.24, In14 2.64, In12 2.64", "H71": "P4 1.42"}, "loewdin_charges_e": {"P4": 0.06, "H71": 0.06, "mean of all atoms": 0.03}, "gap_eV": {"r²SCAN+rVV10": 1.47, "HSE06-D3(BJ)": 1.91}, "band_edges_from_the_vacuum_eV": {"r²SCAN+rVV10": {"highest_filled": -5.06, "lowest_empty": -3.59}, "HSE06-D3(BJ)": {"highest_filled": -5.31, "lowest_empty": -3.4}}, "dipole_e_Å": -0.2}, {"state": "the arriving gas", "is": "a molecule of InCH₃", "stiff_vibrations_per_cm": [1431, 1431, 2997, 3074, 3075], "bonded_neighbours_Å": {"In73": "C74 2.23"}, "loewdin_charges_e": {"In73": 0.42, "mean of all atoms": 0.03}, "homo_lumo_gap_eV": {"r²SCAN+rVV10": 2.76, "HSE06-D3(BJ)": 3.22}}, {"state": "the path's start", "is": "a minimum", "energy_eV": -0.88, "lengths_Å": {"In73–P4": 3.71, "In73–H71": 2.9, "P4–H71": 1.42}, "stiff_vibrations_per_cm": [1418, 1434, 2350, 2974, 3070, 3090], "bonded_neighbours_Å": {"P4": "H71 1.42, P5 2.24, In14 2.65, In12 2.65", "H71": "P4 1.42", "In73": "C74 2.34, P1 2.86"}, "loewdin_charges_e": {"P4": 0.07, "H71": 0.05, "In73": 0.24, "mean of all atoms": 0.03}, "gap_eV": {"r²SCAN+rVV10": 1.18, "HSE06-D3(BJ)": 1.56}, "dipole_e_Å": -0.27, "other_bonds_since_the_reactants": "P1–In73 formed"}, {"state": "the saddle", "is": "a saddle", "energy_eV": -0.14, "lengths_Å": {"In73–P4": 3.4, "In73–H71": 1.82, "P4–H71": 1.96}, "angles_deg": {"H71–P4–In73": 25, "P4–H71–In73": 128}, "imaginary_wavenumber_per_cm": 634, "stiff_vibrations_per_cm": [1326, 1434, 1442, 3018, 3106, 3124], "bonded_neighbours_Å": {"P4": "P5 2.25, In12 2.61, In14 2.64", "H71": "In73 1.82", "In73": "H71 1.82, C74 2.19, P1 2.64"}, "loewdin_charges_e": {"P4": -0.1, "H71": -0.03, "In73": 0.48, "mean of all atoms": 0.03}, "gap_eV": {"r²SCAN+rVV10": 1.24, "HSE06-D3(BJ)": 1.59}, "dipole_e_Å": -0.03, "other_bonds_since_the_reactants": "P1–In73 formed"}, {"state": "the path's end", "is": "a minimum", "energy_eV": -1.32, "lengths_Å": {"In73–P4": 2.66, "In73–H71": 1.71, "P4–H71": 3.62}, "stiff_vibrations_per_cm": [1444, 1448, 1808, 3020, 3108, 3127], "bonded_neighbours_Å": {"P4": "P5 2.25, In12 2.61, In14 2.65, In73 2.66", "H71": "In73 1.71", "In73": "H71 1.71, C74 2.17, P4 2.66, P1 2.80"}, "loewdin_charges_e": {"P4": -0.17, "H71": -0.12, "In73": 0.58, "mean of all atoms": 0.03}, "gap_eV": {"r²SCAN+rVV10": 1.47, "HSE06-D3(BJ)": 1.89}, "dipole_e_Å": -0.19, "other_bonds_since_the_reactants": "P1–In73 formed"}]}, "structures": {"about": "Positions in Å of the reacting groups and the atoms that hold them, with the vacuum along +z. The slab is periodic in its plane, so two bonded atoms may be printed a cell apart. The minima and saddles are r²SCAN+rVV10's.", "the path's start": "P1 3.82 2.16 15.71; P4 6.66 5.21 15.45; P5 5.10 6.76 15.84; In12 5.73 3.05 14.23; In14 8.81 6.18 14.26; H71 7.03 4.90 16.79; In73 5.57 2.66 17.91; C74 7.09 1.30 16.75; H75 7.62 0.72 17.52; H76 6.61 0.61 16.04; H77 7.81 1.93 16.24", "the saddle": "P1 3.80 2.20 15.59; P4 6.70 5.15 15.74; P5 5.11 6.73 15.88; In12 5.83 3.24 14.20; In14 8.72 6.11 14.35; H71 6.03 4.30 17.37; In73 5.48 2.57 17.60; C74 6.54 0.66 17.46; H75 6.51 0.12 18.41; H76 6.08 0.05 16.68; H77 7.58 0.86 17.21", "the path's end": "P1 3.91 2.25 15.64; P4 6.63 5.09 15.65; P5 5.11 6.73 15.87; In12 5.78 3.21 14.05; In14 8.74 6.10 14.38; H71 4.87 4.05 18.63; In73 5.81 3.29 17.41; C74 7.22 1.65 17.27; H75 7.25 1.08 18.20; H76 6.89 0.98 16.47; H77 8.22 2.02 17.04"}, "notes_on_the_results": {"doubts": ["Another proposed path, which might be lower, came to nothing in DFT. The path has a hump, at which no saddle was found."]}, "run_times": ["relaxations with the learned potential PET-MAD and D3(BJ) (72 atoms): 21 s on 8 vCPUs (AMD EPYC).", "search for the step's paths with the learned potential PET-MAD and D3(BJ) (77 atoms): 1,682 s on 16 vCPUs (Intel Xeon).", "r²SCAN+rVV10 relaxation in our DFT code, with the learned potential PET-MAD choosing the steps, 4 runs (72 to 77 atoms): 38 to 551 s each on 16 vCPUs (AMD EPYC, Intel Xeon).", "r²SCAN+rVV10 single point in our DFT code, with a search for lower electronic states, 7 runs (72 to 77 atoms): 74 to 370 s each on 16 vCPUs (AMD EPYC, AMD EPYC 9755, Intel Xeon, Intel Xeon 6975P-C).", "r²SCAN+rVV10 relaxation of a molecule in our DFT code, with the learned potential PET-MAD choosing the steps (5 atoms): 15 s on 8 vCPUs (AMD EPYC).", "r²SCAN+rVV10 single point of a molecule in our DFT code, with a search for lower electronic states (5 atoms): 22 s on 8 vCPUs (AMD EPYC).", "r²SCAN+rVV10 search for saddles and their ends in our DFT code, with the learned potential PET-MAD choosing the steps (77 atoms): 3,886 s on 16 vCPUs (Intel Xeon).", "rev-vdW-DF2 single point of a molecule in our DFT code, with a search for lower electronic states (5 atoms): 11 s on 8 vCPUs (AMD EPYC).", "RPBE single point of a molecule in our DFT code, with a search for lower electronic states (5 atoms): 6 s on 8 vCPUs (AMD EPYC).", "HSE06-D3(BJ) single point of a molecule in our DFT code, with a search for lower electronic states (5 atoms): 13 s on 8 vCPUs (AMD EPYC).", "rev-vdW-DF2 single point in our DFT code, with a search for lower electronic states (72 atoms): 45 s on 16 vCPUs (AMD EPYC).", "RPBE single point in our DFT code, with a search for lower electronic states (72 atoms): 36 s on 16 vCPUs (AMD EPYC).", "HSE06-D3(BJ) single point in our DFT code, with a search for lower electronic states (72 atoms): 21 s on one H200.", "rev-vdW-DF2 single points on 3 structures in our DFT code, with a search for lower electronic states (77 atoms): 697 s on 16 vCPUs (AMD EPYC 9755).", "RPBE single points on 3 structures in our DFT code, with a search for lower electronic states (77 atoms): 428 s on 16 vCPUs (AMD EPYC 9755).", "HSE06-D3(BJ) single points on 3 structures in our DFT code, with a search for lower electronic states (77 atoms): 1,750 s on 16 vCPUs (Intel Xeon).", "r²SCAN+rVV10 force constants by finite differences in our DFT code, 4 runs (72 to 77 atoms): 269 to 1,057 s each on 16 vCPUs (AMD EPYC, Intel Xeon 6975P-C).", "r²SCAN+rVV10 force constants by finite differences in our DFT code (5 atoms): 117 s on 8 vCPUs (AMD EPYC 9755)."]}